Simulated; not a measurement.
{"formula": "KY2NbO6", "space_group": "C2/m", "property": "refractive index and optical absorption", "method": {"name": "r²SCAN by independent particles, moved to HSE06's gap, without excitons, local fields, phonons or spin–orbit coupling", "program": "dft", "known_error": "In our tests on 54 crystals with direct gaps over 1.2 eV, it missed the refractive index measured below the gap by 3% on average, while Abbe numbers were about a quarter too high, and absorption near the edge was often only half the measured."}, "notes": ["The onsets share the error of HSE06's gap. In our tests on 35 oxides of early transition metals to which it gave over 4 eV, HSE06's gap was always wider than the measured one, mostly an edge of absorption, by 1.0 eV on average.", "Coordinates of k are in the reciprocal axes of the conventional cell.", "The remaining notes are on the crystal's structure and ground state.", "In a wide-gap oxide of Ti, V, Nb, Ta, Mo or W, the gap in r²SCAN is typically 0 to 15% below the measured edge of absorption, by our tests."], "structure": {"cell": {"a": 12.255, "b": 5.558, "c": 8.496, "beta": 105.64}, "sites": [["K", "4i", 0.1156, 0, 0.4766], ["Y", "4i", 0.1273, 0, 0.9319], ["Y", "4i", 0.4135, 0, 0.8012], ["Nb", "4i", 0.3404, 0, 0.2972], ["O", "4g", 0, 0.2494, 0], ["O", "4i", 0.3296, 0, 0.5092], ["O", "8j", 0.0475, 0.2633, 0.7129], ["O", "8j", 0.2318, 0.2385, 0.1647]], "relaxed_in": "r²SCAN", "starting_structure": "a guess, made by putting other elements into another crystal's structure, and relaxing or resizing it with learned potentials"}, "values": {"refractive_index_at_long_wavelengths": 1.95, "electronic_permittivity": 3.79, "refractive_index_at_589_nm": 1.98, "refractive_index_at_589_nm_by_polarisation": {"perpendicular to the ab plane": 1.97, "along a": 1.98, "along b": 1.99}, "birefringence_at_long_wavelengths": 0.018, "birefringence_at_589_nm": 0.021, "abbe_number": 40, "onset_of_direct_absorption_at_1_per_μm_eV": 5.6, "onset_above_band_gap_eV": 0.25, "onset_of_direct_absorption_at_10_per_μm_eV": 5.83, "direct_absorption_at_589_nm_per_μm": 0, "efficiency_of_an_ideal_solar_cell_0.5_μm_thick_by_direct_absorption_percent": 0.0}, "ground_state": {"method": "r²SCAN", "program": "dft", "energy_above_hull_meV_per_atom": 13, "magnetic_order": "none"}, "notes_on_the_results": {"notes": ["Every transition is moved up by 1.12 eV, which makes the least direct gap 5.37 eV, as in HSE06. The band gap in HSE06 is 5.35 eV, and without phonons nothing is absorbed between the two.", "The transition across r²SCAN's least direct gap, at the zone-boundary point k = (0, 0, 0.5), is weak: its Kane energy 2|p|²/m is 0.01 eV, as a mean over polarisations. The first transition at that point whose mean Kane energy is 1 eV or more lies 0.52 eV higher.", "Some polarisation reaches 1 per μm at 5.57 eV, and at 5.77 eV all of them do, a spread of 0.20 eV. The first polarisation lies along b and the last at 19° from c, 90° apart.", "Up to 12 eV, the mean ε₂, smoothed by 0.1 eV, has peaks of 4.7 at 7.9 eV and 5.9 at 9.2 eV."]}, "run_times": {"this_property": ["HSE06 single point with band energies (20 atoms, 30 k-points, bands at 7 k-points): 22 s on 16 vCPUs (Intel Xeon).", "r²SCAN single point with independent-particle optics (20 atoms, 72 k-points, 36-point k-mesh for the optics, 170 bands, k·p interpolation between the k-points): 2.1 min on 4 vCPUs (Intel Xeon).", "r²SCAN single point with independent-particle optics (20 atoms, 72 k-points, 1 k-point for the optics, 65 empty bands): 48 s on 4 vCPUs (Intel Xeon).", "Together these used 17 vCPU-minutes."]}}